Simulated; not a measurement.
{"formula": "Li2CeTeO6", "space_group": "R-3", "property": "effective masses", "method": {"name": "r²SCAN without spin–orbit coupling or phonons, as the bare bands' conductivity masses, averaged over each edge's carriers at 300 K", "program": "The DFT code and BoltzTraP2 26.3.1"}, "notes": ["A carrier's mass is the harmonic mean over directions.", "The distance to the next band is the least at one k-point, among the states within 0.1 eV of the edge.", "Spin–orbit coupling on its heavy atoms can change the masses markedly.", "Values are capped at 50 mₑ. A heavier mass is only rough, and the interpolation's noise can make it far too light.", "Coordinates of k are in the reciprocal axes of the conventional cell.", "The remaining notes are on the crystal's structure and ground state.", "The gap in r²SCAN is typically 20 to 30% too narrow, by our tests."], "caution": "Some of these results are doubtful; see the notes after them.", "values": {"electron_mass_mₑ": "over 50", "electron_masses_by_direction_mₑ": {"in the ab plane": "over 50", "along c": "over 50"}, "electron_density_of_states_mass_mₑ": "over 50", "conduction_bottom_at": "zone-boundary point k = (0, 0.5, 1)", "distance_to_the_next_conduction_band_eV": 0.05, "hole_mass_mₑ": 2.3, "hole_masses_by_direction_mₑ": {"in the ab plane": 3.3, "along c": 1.4}, "hole_density_of_states_mass_mₑ": 8.1, "effective_density_of_valence_states_at_300_K_per_cm3": 5.8e+20, "valence_top_at": "zone-boundary point k = (0.5, 0, 0.5)", "distance_to_the_next_valence_band_eV": 0.21}, "structure": {"cell": {"a": 5.179, "c": 15.318}, "sites": [["Li", "6c", 0, 0, 0.2015], ["Ce", "3a", 0, 0, 0], ["Te", "3b", 0, 0, 0.5], ["O", "18f", 0.0165, 0.3717, 0.238]], "relaxed_in": "r²SCAN", "starting_structure": "a calculated one from the Alexandria database"}, "ground_state": {"method": "r²SCAN", "program": "dft", "energy_above_hull_meV_per_atom": 30, "magnetic_order": "none"}, "notes_on_the_results": {"notes": ["The conduction band comes within 0.02 eV of its bottom at the zone-boundary point k = (0.5, 0, 0.5) too.", "Electrons, whose edge lies at the zone-boundary point k = (0, 0.5, 1): 160 mₑ in the ab plane and over 1000 along c, with a harmonic mean of 230. Their band comes within 0.02 eV of that edge at the zone-boundary point k = (0.5, 0, 0.5), where the gap counts as direct. Their density-of-states mass, with all bands and valleys, is 58 mₑ. At the edge's own wavevector, the next band lies 0.15 eV higher. Among the states within 0.1 eV of the edge, that vertical distance falls to about 0.05 eV.", "HSE06 puts the conduction bottom at zone-boundary point k = (0, 0, 1.5), so the electrons' masses may differ from these.", "The gap of these bands, 2.07 eV, is well under HSE06's with spin–orbit coupling, 3.53, so their edges may be other states than the real ones, or have other shapes.", "The conduction band may be cerium's 4f, which r²SCAN misplaces."], "on_the_method": {"known_error": "We have no test on bands as narrow as its electrons', whose masses depend strongly on the functional, and whose real carriers often hop as small polarons."}}, "run_times": {"this_property": ["r²SCAN single point with band energies, 2 runs (10 atoms, 98 k-points): 5 s (bands at 1 k-point) and 11 s (bands at 78 k-points) on 4 vCPUs (Intel Xeon).", "r²SCAN single point with band energies, 4 runs (10 atoms, 98 k-points): from 6 s (bands at 264 k-points) to 11 s (bands at 320 k-points) on 16 vCPUs (Intel Xeon), summing to 36 s.", "BoltzTraP2, band interpolation and Boltzmann transport (10 atoms, 9 bands, 596 irreducible k-points): 12 s on 4 vCPUs (Intel Xeon).", "Together these used 11 vCPU-minutes."]}}